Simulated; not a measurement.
{"material": "amorphous SiO₂/largely crystalline HfO₂ with an oxide layer of 75% Ba and 25% Sr", "family": "dipole layers between amorphous silica and largely crystalline hafnia", "design": {"dopant": "Sr", "codopant": "Ba", "share": 75}, "added_cations_1e14_per_cm2": {"Ba": 5.44, "Sr": 1.81}, "method": "Learned potentials made this structure. NEP89 quenched the two films, and PET-MAD relaxed them, and then, with every mass set to 25 u, melted the middle of the stack at 5000 K, held it at 3200 K for 4.5 ps, cooled it to 1400 K in 9 ps and then to 100 K, and relaxed it. r²SCAN at 500 eV (PAW, Γ point, dipole correction) then relaxed it for up to 12 steps, towards 0.12 eV/Å. Atoms tagged 0 stayed where the potentials put them, and those tagged 2 moved as one body. The undoped stacks' and crystalline oxides' values were calculated beforehand in the DFT code, with the same PAW files. A threshold shift is the vacuum step of a blank, which is the same stack with a layer of HfO₂, less this stack's.", "check_against_measurements": "This method missed its check: for six elements, differences between mean shifts were 0.32 V off, where 0.25 was allowed and predicting no change gives 0.44. That supports a large change's direction, and not its size. The other quantities are unchecked. No measured shift was compared for Ba. Measured with Sr alone, in other stacks: the most negative of five caps of unknown dose (Kirsch et al., Applied Physics Letters, 2008), whose shifts were 0.25 to 0.6 V in size (Sivasubramani et al., VLSI Symposium 2007).", "limits": "There is no silicon channel, gate metal or fixed charge, and the layer was put at the interface by hand. The potentials have no explicit long-range electrostatics. PET-MAD's energies favour large dipoles more than r²SCAN's do, so it probably exaggerates differences between layers. The slab's free faces can set its gap. The melt's height is fixed by an assumed volume for each oxide, which the added thickness mostly repeats.", "note": "This is one small glass. Its step scatters from glass to glass by 0.6 to 1.2 V, depending on the layer, so only the mean of many is a prediction. A state's shares are as the DFT code divides it among the atoms, and another division would give other shares.", "zero_of_the_shifts": "The blank only adds HfO₂ to HfO₂, which should shift nothing, yet its vacuum step lies 0.26 ± 0.05 V from that of the stack with no layer, for an unknown cause. So the zero of these shifts is unsure by about that much, and those from the blank were mostly more negative than the measured ones.", "threshold_shift_of_all_cells_V": {"mean": -1.369, "standard_error": 0.078, "cells": 128, "mean_from_the_stack_with_no_layer": -1.104}, "r2SCAN": {"vacuum_step_hafnia_less_silica_eV": -0.663, "slab_gap_eV": 3.933, "highest_filled_state_shares": {"O": 0.95, "Si": 0.0, "Hf": 0.03, "Ba": 0.01, "Sr": 0.01}, "lowest_empty_state_shares": {"O": 0.46, "Si": 0.0, "Hf": 0.52, "Ba": 0.01, "Sr": 0.0}, "threshold_shift_V": -0.071, "largest_force_left_eV_per_angstrom": 0.084, "dopants": {"Ba": {"effective_coordination_number": 6.63, "oxygen_bond_angstrom": 2.803, "share_of_its_oxygens_on_Si": 0.36, "share_of_its_oxygens_on_Hf": 0.69}, "Sr": {"effective_coordination_number": 4.81, "oxygen_bond_angstrom": 2.447, "share_of_its_oxygens_on_Si": 0.7, "share_of_its_oxygens_on_Hf": 0.3}}, "Si_O_Si_bridges": 44, "oxygens_on_one_Si": 8, "O_O_bonds": 0}, "structure_from_the_learned_potentials": {"cell_angstrom": [10.5, 10.5, 30.0], "elements": "O O Si O O O O O O O Si O O O Si Si O O Si Si O O Si Si O O Si O Si Si O Si Si Si Si Si O Si Si O Si O Si O O O O O Si O O O O O O Si O O O O O O O Si O O Si O O O O O O Hf Hf Hf O O O Hf O O O O O Hf O O O Hf Hf Hf O O O Hf O O O O O Hf O O O O O O O Hf O O O O Hf O Hf O O Hf Hf O O O Hf O O O O O Hf O Hf Hf Hf Hf O Hf O O O Hf O Hf O O O Ba O O Sr O Ba Ba Ba Sr Ba Ba O O", "tags": "1010001011010010111101101000001110001111111110101111000010000010000101112211222121112211111212222121121221212212111112122111222222211112111222211111111111111111", "positions_angstrom": [[8.439, 8.991, 10.202], [10.096, 2.97, 6.301], [1.088, 9.896, 11.57], [10.276, 7.886, 8.424], [8.275, 9.634, 7.781], [0.673, 5.413, 7.543], [8.408, 5.021, 10.562], [6.567, 9.819, 5.636], [1.097, 6.3, 9.981], [5.01, 0.712, 13.342], [7.968, 6.648, 6.65], [4.798, 3.928, 13.626], [10.433, 0.871, 7.846], [6.603, 4.826, 8.642], [6.381, 7.224, 12.143], [10.237, 1.318, 6.291], [6.205, 1.464, 11.072], [8.768, 3.722, 17.311], [7.57, 1.845, 11.803], [1.552, 5.074, 10.947], [8.426, 7.992, 5.794], [4.33, 10.229, 10.985], [6.051, 4.291, 12.76], [3.906, 7.888, 8.2], [1.871, 5.514, 12.423], [9.047, 0.356, 5.667], [1.273, 0.52, 8.677], [5.052, 3.951, 6.821], [8.095, 9.594, 6.168], [8.754, 8.41, 8.733], [5.933, 4.299, 11.124], [3.849, 8.732, 11.253], [3.151, 2.678, 9.94], [2.573, 0.771, 6.137], [4.541, 2.48, 7.271], [5.128, 10.182, 6.301], [2.326, 8.777, 11.868], [1.896, 0.594, 15.899], [8.592, 9.336, 11.766], [7.568, 8.305, 12.545], [6.849, 5.245, 10.168], [4.904, 7.972, 12.316], [4.802, 1.03, 11.805], [2.714, 4.22, 10.159], [3.679, 2.162, 11.396], [2.347, 10.496, 7.572], [7.231, 2.99, 12.982], [4.578, 6.407, 8.051], [9.404, 3.769, 10.289], [0.278, 4.005, 11.085], [6.51, 6.782, 10.592], [8.703, 2.41, 10.819], [7.896, 7.128, 8.219], [5.435, 1.147, 6.983], [3.135, 2.264, 6.475], [9.962, 4.317, 7.263], [8.218, 0.371, 12.322], [4.354, 2.448, 8.878], [2.32, 7.533, 7.961], [6.473, 6.124, 6.293], [8.878, 5.3, 6.54], [1.109, 0.936, 5.456], [3.989, 8.118, 9.788], [0.96, 6.769, 8.437], [9.624, 3.639, 8.71], [4.681, 8.892, 7.186], [5.628, 5.337, 7.444], [1.863, 1.868, 9.376], [3.78, 10.468, 5.377], [10.173, 9.073, 12.108], [3.255, 1.375, 15.553], [0.994, 9.998, 9.915], [5.818, 5.676, 22.612], [7.073, 2.174, 24.194], [5.376, 2.157, 20.353], [0.566, 9.368, 20.405], [8.541, 5.679, 22.799], [5.819, 2.175, 22.611], [5.781, 0.426, 24.568], [4.425, 8.074, 19.004], [5.779, 7.431, 24.568], [9.735, 4.048, 20.951], [4.474, 9.985, 17.937], [9.702, 7.661, 20.966], [0.526, 3.927, 24.56], [9.658, 7.427, 23.086], [9.124, 6.244, 18.56], [0.516, 7.027, 16.709], [6.811, 1.382, 19.28], [1.631, 8.547, 17.325], [6.548, 10.217, 17.922], [7.075, 9.173, 24.194], [5.981, 9.134, 19.784], [3.294, 2.178, 22.808], [5.822, 9.172, 22.61], [9.656, 3.927, 23.086], [0.527, 0.426, 24.561], [0.872, 4.704, 15.337], [8.543, 9.176, 22.8], [4.326, 0.592, 20.904], [7.281, 7.022, 20.808], [4.405, 7.43, 23.098], [2.525, 8.916, 19.474], [8.223, 7.425, 24.616], [2.968, 3.927, 24.62], [4.348, 7.199, 20.875], [5.78, 3.929, 24.569], [1.355, 0.725, 20.181], [8.22, 3.927, 24.612], [1.818, 9.176, 24.193], [8.263, 9.444, 18.77], [0.526, 7.427, 24.561], [6.909, 0.65, 16.232], [3.322, 7.479, 17.34], [5.701, 5.716, 20.5], [7.248, 4.587, 19.697], [3.047, 0.521, 19.131], [0.569, 5.671, 22.604], [4.634, 4.015, 20.965], [1.819, 5.675, 24.192], [7.075, 5.677, 24.193], [0.066, 8.79, 18.584], [9.381, 10.464, 20.945], [5.798, 4.143, 16.706], [9.656, 0.428, 23.088], [3.291, 9.179, 22.808], [2.967, 0.428, 24.623], [3.292, 5.678, 22.806], [0.566, 2.175, 22.606], [8.222, 0.426, 24.615], [4.407, 0.428, 23.099], [6.77, 8.428, 16.967], [7.272, 5.02, 17.527], [7.75, 8.993, 20.66], [8.804, 7.987, 17.179], [4.408, 3.929, 23.096], [3.887, 2.34, 19.0], [10.34, 5.046, 16.941], [1.091, 4.365, 18.306], [0.568, 9.172, 22.606], [8.539, 2.176, 22.799], [1.82, 2.176, 24.192], [2.966, 7.427, 24.621], [8.891, 5.764, 20.402], [9.464, 8.963, 15.676], [1.189, 0.732, 12.361], [1.773, 0.298, 17.536], [0.499, 7.068, 14.019], [8.362, 6.16, 16.239], [6.543, 5.879, 13.062], [5.469, 2.281, 15.241], [0.599, 1.355, 15.385], [1.844, 3.761, 20.612], [3.37, 4.856, 16.961], [9.39, 2.006, 19.171], [8.981, 0.551, 14.882], [4.712, 9.271, 15.077], [1.906, 2.936, 13.535], [5.402, 6.266, 18.6], [2.027, 9.445, 15.494]]}, "structure_after_r2SCAN": {"cell_angstrom": [10.5, 10.5, 30.0], "elements": "O O Si O O O O O O O Si O O O Si Si O O Si Si O O Si Si O O Si O Si Si O Si Si Si Si Si O Si Si O Si O Si O O O O O Si O O O O O O Si O O O O O O O Si O O Si O O O O O O Hf Hf Hf O O O Hf O O O O O Hf O O O Hf Hf Hf O O O Hf O O O O O Hf O O O O O O O Hf O O O O Hf O Hf O O Hf Hf O O O Hf O O O O O Hf O Hf Hf Hf Hf O Hf O O O Hf O Hf O O O Ba O O Sr O Ba Ba Ba Sr Ba Ba O O", "tags": "1010001011010010111101101000001110001111111110101111000010000010000101112211222121112211111212222121121221212212111112122111222222211112111222211111111111111111", "positions_angstrom": [[8.46, 8.991, 10.202], [10.096, 2.97, 6.301], [1.096, 9.891, 11.591], [10.276, 7.886, 8.424], [8.275, 9.634, 7.781], [0.673, 5.413, 7.543], [8.408, 4.982, 10.575], [6.567, 9.819, 5.636], [1.121, 6.302, 9.975], [5.254, 0.825, 13.321], [7.968, 6.648, 6.65], [5.059, 3.994, 13.803], [10.433, 0.871, 7.846], [6.603, 4.826, 8.642], [6.414, 7.239, 12.092], [10.237, 1.318, 6.291], [6.312, 1.5, 10.988], [9.829, 3.829, 17.278], [7.668, 1.845, 11.763], [1.623, 5.065, 10.908], [8.426, 7.992, 5.794], [4.438, 10.22, 11.043], [6.193, 4.336, 12.778], [3.906, 7.888, 8.2], [2.101, 5.478, 12.34], [9.047, 0.356, 5.667], [1.273, 0.52, 8.677], [5.052, 3.951, 6.821], [8.095, 9.594, 6.168], [8.754, 8.41, 8.733], [5.916, 4.354, 11.161], [3.888, 8.743, 11.261], [3.17, 2.658, 9.94], [2.573, 0.771, 6.137], [4.541, 2.48, 7.271], [5.128, 10.182, 6.301], [2.356, 8.803, 11.844], [2.808, 0.847, 16.04], [8.619, 9.346, 11.761], [7.543, 8.365, 12.532], [6.859, 5.239, 10.168], [4.924, 7.925, 12.288], [4.946, 1.05, 11.787], [2.737, 4.199, 10.078], [3.77, 2.144, 11.374], [2.347, 10.496, 7.572], [7.37, 3.053, 12.887], [4.578, 6.407, 8.051], [9.455, 3.772, 10.295], [0.32, 4.052, 11.081], [6.561, 6.797, 10.549], [8.831, 2.372, 10.797], [7.896, 7.128, 8.219], [5.435, 1.147, 6.983], [3.135, 2.264, 6.475], [9.962, 4.317, 7.263], [8.287, 0.379, 12.305], [4.354, 2.448, 8.878], [2.32, 7.533, 7.961], [6.473, 6.124, 6.293], [8.878, 5.3, 6.54], [1.109, 0.936, 5.456], [4.001, 8.165, 9.776], [0.96, 6.769, 8.437], [9.624, 3.639, 8.71], [4.681, 8.892, 7.186], [5.628, 5.337, 7.444], [1.876, 1.846, 9.399], [3.78, 10.468, 5.377], [10.189, 9.054, 12.116], [3.977, 1.904, 15.745], [0.989, 10.023, 9.939], [6.964, 5.688, 22.474], [8.218, 2.186, 24.055], [6.532, 2.204, 20.22], [1.693, 9.351, 20.302], [9.687, 5.691, 22.661], [6.964, 2.187, 22.473], [6.926, 0.438, 24.43], [5.573, 8.063, 18.779], [6.925, 7.443, 24.43], [10.851, 4.055, 20.8], [5.536, 10.036, 17.79], [10.829, 7.655, 20.836], [1.672, 3.939, 24.422], [10.803, 7.439, 22.948], [10.223, 6.341, 18.456], [1.568, 7.145, 16.609], [7.916, 1.448, 19.066], [2.724, 8.64, 17.211], [7.599, 10.282, 17.771], [8.22, 9.185, 24.055], [7.072, 9.172, 19.63], [4.439, 2.19, 22.67], [6.967, 9.184, 22.472], [10.801, 3.939, 22.947], [1.672, 0.438, 24.423], [1.771, 4.806, 15.27], [9.688, 9.188, 22.662], [5.524, 0.609, 20.792], [8.38, 7.061, 20.674], [5.551, 7.442, 22.96], [3.633, 8.87, 19.286], [9.368, 7.437, 24.478], [4.113, 3.939, 24.482], [5.463, 7.229, 20.69], [6.925, 3.941, 24.43], [2.561, 0.669, 20.238], [9.366, 3.939, 24.474], [2.963, 9.188, 24.055], [9.334, 9.57, 18.63], [1.671, 7.439, 24.423], [7.762, 0.526, 15.941], [4.442, 7.582, 17.067], [6.793, 5.743, 20.366], [8.333, 4.633, 19.571], [4.196, 0.52, 19.12], [1.714, 5.683, 22.466], [5.755, 4.038, 20.839], [2.965, 5.687, 24.054], [8.22, 5.689, 24.055], [1.129, 8.88, 18.461], [10.508, 10.466, 20.793], [6.915, 4.211, 16.411], [10.802, 0.44, 22.949], [4.436, 9.191, 22.67], [4.112, 0.44, 24.485], [4.437, 5.69, 22.668], [1.711, 2.187, 22.468], [9.368, 0.438, 24.477], [5.552, 0.44, 22.961], [7.762, 8.386, 17.008], [8.283, 5.108, 17.367], [8.836, 9.023, 20.531], [9.878, 8.081, 17.146], [5.553, 3.941, 22.958], [5.009, 2.339, 18.921], [11.381, 5.133, 16.955], [2.232, 4.439, 18.193], [1.713, 9.184, 22.468], [9.684, 2.188, 22.661], [2.965, 2.188, 24.054], [4.111, 7.439, 24.483], [9.973, 5.757, 20.278], [10.387, 9.009, 15.559], [1.145, 0.675, 12.489], [2.761, 0.449, 17.64], [0.889, 7.0, 14.022], [9.432, 6.253, 16.121], [6.67, 5.932, 13.037], [6.263, 2.258, 15.177], [1.385, 1.422, 15.579], [2.965, 3.788, 20.487], [4.365, 4.85, 16.59], [10.607, 1.882, 18.839], [10.009, 0.522, 14.544], [5.73, 9.199, 15.067], [2.475, 3.016, 13.635], [6.48, 6.219, 18.43], [3.116, 9.764, 15.522]]}, "run_times": ["melt and quench of 2 cells with the learned potential PET-MAD, 64 runs (160 atoms): 3,698 to 8,943 s each on 4 vCPUs (AMD EPYC, Intel Xeon).", "r²SCAN relaxation, 128 runs (160 atoms): 133 to 767 s each on 16 vCPUs (AMD EPYC, Intel Xeon).", "HSE06 single point, 4 runs (160 atoms): 456 to 1,087 s each on 16 vCPUs (AMD EPYC, Intel Xeon)."]}